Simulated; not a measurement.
{"property": "adsorption energy", "adsorbate": "benzaldehyde", "adsorbate_name": "benzaldehyde", "adsorbate_formula": "C7H6O", "surface": "bare W(110)", "series": ["Adsorption of aldehydes and ketones on bare W(110), changing the groups on the carbonyl", "Adsorption of substituted benzenes on bare W(110), changing the substituent", "Adsorption of benzaldehyde on the close-packed faces of bare metals, changing the metal", "Adsorption of benzaldehyde on the metals, nitrides and oxides that meet in selective deposition, changing the surface"], "definition": "The energy of the slab with one adsorbate, less those of the relaxed clean slab and the free adsorbate, so that a negative one means binding. It has no zero-point, thermal or spin–orbit term.", "method": "Plane-wave PAW DFT, with a dipole correction and Gaussian smearing of 0.2 eV, extrapolated to none. r²SCAN+rVV10 relaxed the slabs at a cutoff of 570 eV with a Γ-centred 3×3 mesh. rev-vdW-DF2 and vdW-DF2 each relaxed the lowest structure and its references again, with no search of its own (so a looser form may be lower in it) and with the slab scaled to its own lattice, at 510 eV (570 for vdW-DF2). The free adsorbate is in a box, at Γ with 0.01 eV of smearing, relaxed from a conformer that the learned potential OrbMol chose. The DFT code's cutoffs are the middle of a smooth edge, and its single points have its search for lower electronic states. The slab's runs have no spin.", "slab": "The slab was cut from the bulk crystal, with 4 atomic layers. The lowest 2 are held at the bulk's places. Its cell has 64 W, and one adsorbate on one side, which is 0.88 per nm².", "search": "The learned potential PET-MAD with D3 and another learned potential proposed poses from 240 starts and 64 further moves. DFT took a few steps in 10 trials, and went on to relax 2. The search was for the whole molecule, and didn't look for its reactions, whose products may lie much lower. Starts were put in contact, so a barrier may lie between the gas and a structure here.", "known_errors": "Against 16 measured energies of NH₃ and small organic molecules on Cu, Ag, Au and Pt, r²SCAN+rVV10 failed our check. It missed them by 0.22 eV on average (31% of their mean), always binding too strongly, and changes between like cases by 0.22 eV (42%). The other methods' errors in the energies were 11% in rev-vdW-DF2, 34% in vdW-DF2 and 55% in RPBE (4 cases). Against the RPA on its own structures, on Cu, Ru, Mo and TiN, r²SCAN+rVV10 bound molecules more strongly by 0.42 eV on average (44%, in 38 cases), and atoms and radicals by 0.45 eV (12%, in 17). rev-vdW-DF2 did so by 21% and 13%. In 70 random cases, two searches that were at least as thorough as this one differed by over 0.05 eV in five (by up to 1.2 eV, or about 50%), and in a sixth only one of them found a minimum with the molecule whole. So a lower structure is missed in a few per cent or more. In 25 cases, 1.3 to 2 times the area moved the energy by 0.02 eV on average (1%), and 0.19 at most. On ten metallic faces two more held layers moved CO's and O's energies by 0.06 eV on average (2%), and by 0.13 at most.", "adsorption_energy_eV": {"r²SCAN+rVV10": -4.87, "rev-vdW-DF2": -4.27, "vdW-DF2": -1.88}, "agreement": "The 3 functionals agree on the sign. They span 2.99 eV, or 61% of r²SCAN+rVV10's value.", "log10_of_the_desorption_rate_per_s": {"about": "Only an estimate, which takes the binding energy for the barrier. Its prefactor of 1e16 per second is assumed, and could be off by two or three powers of ten. Each 0.1 eV of error in the energy is about another, and r²SCAN+rVV10 mostly binds too strongly, so the true rate is probably higher, and may lie outside the range. A reaction may come first.", "150 °C": {"r²SCAN+rVV10": -42, "range_over_the_functionals": [-42, -6]}, "300 °C": {"r²SCAN+rVV10": -27, "range_over_the_functionals": [-27, -1]}}, "in_r²SCAN+rVV10": {"geometry": {"about": "A bond here is a distance within 0.4 Å of the sum of two covalent radii, or 0.3 Å with H.", "binding": "Its O is bonded to 1 W of the surface; 5 of its C are each bonded to 1 W of the surface; 2 of its C are each bonded to 2 W of the surface.", "bonds_to_the_surface": {"adsorbate O (which had bonds to 1 C) to surface W": {"ang": [1.97], "bond_index_ICOBI": [0.68]}, "adsorbate C (which had bonds to 3 C) to surface W": {"ang": [2.18], "bond_index_ICOBI": [0.35]}, "adsorbate C (which had bonds to 2 C and 1 H) to surface W": {"ang": [2.19, 2.2, 2.49, 2.51, 2.52, 2.58], "bond_index_ICOBI": [0.48, 0.46, 0.26, 0.2, 0.2, 0.19]}, "adsorbate C (which had bonds to 1 C, 1 H and 1 O) to surface W": {"ang": [2.33, 2.72], "bond_index_ICOBI": [0.32, 0.17]}}, "height_of_its_lowest_C_over_the_outermost_W_ang": 1.95, "its_most_changed_bonds_free_and_adsorbed_ang": {"C–O": [[1.209, 1.375]], "C–C": [[1.39, 1.466], [1.394, 1.469], [1.397, 1.456], [1.384, 1.441]], "C–H": [[1.083, 1.107], [1.083, 1.092], [1.085, 1.092], [1.113, 1.109]]}, "largest_move_in_the_slab_but_for_H_ang": {"W": 0.21}, "shortest_distance_to_its_periodic_images_ang": 5.24}, "parts_of_the_energy_eV": {"straining_the_slab": 0.46, "straining_the_adsorbate": 3.02, "between_its_periodic_images_without_the_slab": -0.02, "joining_the_two_in_those_shapes": -8.33}, "rVV10's_term_within_the_whole_eV": -0.88, "bader_charges_e": {"net_on_the_adsorbate's_atoms": -1.85, "at_its_closest_bonds_before_and_after": {"adsorbate O (which had bonds to 1 C)": [-1.16, -1.11], "adsorbate C (which had bonds to 3 C)": [-0.03, -0.18], "adsorbate C (which had bonds to 2 C and 1 H)": [0.0, -0.21], "adsorbate C (which had bonds to 1 C, 1 H and 1 O)": [1.07, 0.3]}}, "dipole_of_the_free_adsorbate_debye": 3.53, "work_function_clean_and_covered_eV": [4.99, 4.23], "d_band_centre_of_the_clean_site_from_the_fermi_level_eV": {"W": 0.0}, "other_relaxed_structures": [{"binding": "Its O is bonded to 1 W of the surface; 4 of its C are each bonded to 1 W of the surface; 3 of its C are each bonded to 2 W of the surface; 1 of its H is bonded to 1 W of the surface.", "closest_bonds": ["adsorbate O (which had bonds to 1 C) to surface W, 1.99 Å", "adsorbate C (which had bonds to 3 C) to surface W, 2.16 Å"], "energy_from_the_same_zero_eV": -4.85}], "structure": {"about": "In Å, from the slab's nearest atom, with z along the outward normal.", "cell_ang": [[10.951, 0.0, 0.0], [-3.65, 10.325, 0.0], [0.0, 0.0, 28.0]], "adsorbate": ["O -0.03 -0.46 1.92", "C -0.14 -1.82 1.76", "C 1.04 -2.64 2.00", "C 0.92 -4.09 1.94", "C 2.08 -4.94 2.04", "C 3.38 -4.29 1.77", "C 3.54 -2.86 2.04", "C 2.36 -2.04 1.95", "H -1.10 -2.23 2.12", "H -0.04 -4.50 2.27", "H 2.04 -5.84 2.64", "H 4.25 -4.91 2.07", "H 4.40 -2.51 2.59", "H 2.43 -1.00 2.26"], "nearest_atoms_of_the_slab": ["W 0.00 0.00 0.00", "W 0.88 -2.62 -0.17", "W 1.83 -5.20 -0.12", "W 3.68 -2.59 -0.13", "W 4.61 -5.20 -0.19", "W -1.85 -2.60 -0.21", "W 2.76 0.00 -0.24", "W -0.91 -5.21 -0.24", "W 6.41 -2.59 -0.22", "W -2.75 -0.01 -0.22", "W 2.76 -7.77 -0.23", "W 7.30 -5.17 -0.21", "W 5.47 -7.75 -0.22"]}}, "as_the_other_functionals_relaxed_it": {"rev-vdW-DF2": {"lattice_longer_by_percent": 0.3, "binding": "Its O is bonded to 1 W of the surface; 6 of its C are each bonded to 1 W of the surface; 1 of its C is bonded to 2 W of the surface.", "bond_from_its_O_to_W_ang": 1.98}, "vdW-DF2": {"lattice_longer_by_percent": 2.7, "binding": "Its O is bonded to 1 W of the surface; 7 of its C are each bonded to 1 W of the surface.", "bond_from_its_O_to_W_ang": 2.03}}, "orbital_levels_from_the_vacuum_eV": {"about": "An empty level within 1.2 eV of the vacuum is left out.", "r²SCAN+rVV10": {"free_adsorbate": {"highest_filled": -6.21, "lowest_empty": -2.72}}}, "runs_below": "They are those on the slab with its adsorbate, and any that ran out of memory. The references' had like inputs, and are left out with their warnings. The first steps were stopped after six on purpose, which the DFT code can call a failure.", "run_times": ["relaxations with a learned potential, and not DFT (78 atoms): 28 s on one shared H100.", "search for poses with the learned potential PET-MAD-S 1.6.0 and D3 (78 atoms): 780 s on 16 vCPUs (AMD EPYC).", "r²SCAN+rVV10 first steps from several poses in the DFT code, 3 runs (78 atoms): 859 to 2,137 s each on 8 vCPUs (AMD EPYC).", "r²SCAN+rVV10 relaxation, 2 runs (78 atoms): 482 to 528 s each on 8 vCPUs (AMD EPYC).", "run in the DFT code that needed more memory, 2 runs: 329 to 545 s each on 8 vCPUs (AMD EPYC).", "r²SCAN+rVV10 single point (78 atoms): 463 s on 16 vCPUs (AMD EPYC).", "r²SCAN+rVV10 single point (78 atoms): 484 s on 8 vCPUs (AMD EPYC).", "rev-vdW-DF2 relaxation (78 atoms): 404 s on 8 vCPUs (AMD EPYC).", "rev-vdW-DF2 single point (78 atoms): 123 s on 8 vCPUs (AMD EPYC).", "vdW-DF2 relaxation (78 atoms): 915 s on 8 vCPUs (AMD EPYC).", "vdW-DF2 single point (78 atoms): 88 s on 16 vCPUs (AMD EPYC)."]}